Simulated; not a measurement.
{"formula": "Li2SrNpCl8", "space_group": "P2/m", "property": "Mössbauer parameters", "of": {"nucleus": "237Np"}, "method": {"name": "r²SCAN", "program": "dft", "known_error": "In our tests its isomer shifts missed 6 measured ones by 6 mm/s on average, of a range of 92."}, "notes": ["The parameters are for atoms at rest. They are calculated with harder PAW data than usual. Velocities are for the γ ray of 59.54 keV. They are calculated without the U, on the structure and in the magnetic order that r²SCAN+U gave. The coupling is eQVzz, for the ground level's tabulated quadrupole moment Q of +3886 mb (Stone, IAEA, INDC(NDS)-0833, 2021).", "The isomer shift is against NpAl₂, from the density at the nucleus by a straight line that is fitted to the measured shifts of 6 sites. So few sites, of which only one is in a metal, make the known error itself unsure. The one of Np(VI) was missed by 16 mm/s when it was left out of the fit. We haven't compared this nucleus's calculated couplings with measured ones.", "Spin–orbit coupling is left out, which can move the gradients at and beside Np. In our tests it moved some heavy elements' by next to nothing, and Bi's in Bi₂Se₃ by over half.", "The gradients are those of the magnetic state, whose order, uneven filling of the orbitals or slight distortion can give a site a gradient or an asymmetry that the structure's symmetry forbids.", "The remaining notes are on the crystal's structure and ground state.", "The ground state's moments on neptunium are the spins alone, without the orbital moments that spin–orbit coupling brings. The real moments on neptunium, and their order, may be quite different, or they may vanish.", "With spin–orbit coupling a gap in r²SCAN+U is usually too narrow, so it needn't be nearer the real one than the gap without.", "r²SCAN+U can choose the wrong magnetic order, or give one to a crystal that really has none."], "caution": "The crystal's structure or ground state is in some doubt; see the notes after the results.", "values": {"sites": {"Np": {"isomer_shift_mm_per_s": -4, "quadrupole_coupling_mm_per_s": null}}}, "structure": {"cell": {"a": 6.147, "b": 8.61, "c": 6.21, "beta": 93.32}, "sites": [["Li", "2i", 0, 0.1953, 0], ["Sr", "1g", 0.5, 0, 0.5], ["Np", "1h", 0.5, 0.5, 0.5], ["Cl", "2m", 0.2025, 0, 0.8289], ["Cl", "2n", 0.2341, 0.5, 0.8014], ["Cl", "4o", 0.2718, 0.2716, 0.3069]], "relaxed_in": "r²SCAN+U (U = 1 eV on Np)", "starting_structure": "a calculated one from the Alexandria database"}, "ground_state": {"method": "r²SCAN+U", "program": "dft", "energy_above_hull_meV_per_atom": 47, "magnetic_order": "ferromagnetic", "kind_of_order_is_decided_in_this_method": false}, "notes_on_the_results": {"notes": ["At Np the calculation gives a quadrupole coupling eQVzz of −29.68 mm/s, from Vzz = −15.2 towards a neighbouring Cl and η = 0.94, with Vzz in 10²¹ V/m².", "No quadrupole coupling is given as a value, since the f shell may be partly filled, and this calculation can't be relied on for which of its orbitals are filled.", "No hyperfine field is given, since at Np it usually comes mostly from the 5f electrons' orbital moment, which needs spin–orbit coupling.", "The remaining notes are on the crystal's structure and ground state.", "The magnetic order is undecided, since the lowest states are too close to rank with confidence.", "The gap depends on the order: in r²SCAN+U and on the same k-points, another state, with opposed spins and no net moment, has a gap that is 0.07 eV wider.", "The electrons with a U may settle in several states, and this is the lowest that a search found in this cell."]}, "run_times": {"this_property": ["r²SCAN single point (12 atoms, 36 k-points, spin-polarised): 36 s on 4 vCPUs (Intel Xeon).", "r²SCAN single point (12 atoms, 108 k-points, spin-polarised): 30 s on 16 vCPUs (Intel Xeon).", "r²SCAN single point with electric field gradients (12 atoms, 108 k-points, spin-polarised, 800 eV cutoff): 84 s on 16 vCPUs (Intel Xeon).", "Together these used 33 vCPU-minutes."]}}